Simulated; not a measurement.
{"formula": "Ni2ZrAl", "space_group": "Fm-3m", "property": "relaxed structure and ground state", "method": {"name": "r²SCAN+D4", "program": "dft", "in_general": "The crystal is relaxed with density functional theory in a plane-wave PAW code, using r²SCAN+D4, with spin. That is r²SCAN, a meta-GGA functional, with the D4 correction for dispersion forces. DFT starts from a learned potential's guess (PET-MAD or PET-OMat) where that lies near the starting structure, and from the starting structure too where the guess goes far. A few collinear magnetic orders are tried wherever a moment survives, and the relaxation keeps the starting symmetry unless such an order lowers it. All this is at 0 K, for perfectly ordered crystals, without zero-point energy, spin–orbit coupling or a Hubbard U. D4 adds an attraction between pairs of atoms, whose strength goes by their elements, their numbers of neighbours and their estimated charges, and a term for triples. For many elements the pairs' strength can change abruptly with the number of neighbours, which put steps of up to 40 meV per atom in the energies of their measured crystals as we scaled the cells. Such steps turned up with Be, Na, Mg, K, Ca, Cr, Mn, Fe, Co, Ni, Rb, Sr, Tc, Ru, Pd, In, Sn, Cs, Ba, Eu, Re, Os, Tl and Pb, though seldom with some of them. Smaller ones, of up to about 7 meV per atom, also turned up with some of the other elements, most often Mo and W."}, "notes": ["The dispersion term of r²SCAN+D4 can change abruptly with an atom's number of neighbours. As we scaled measured crystals' cells, this put steps of up to 12 meV per atom in the energies of some with Ni. We didn't check this crystal or its elements' references for such a step. One could make its cell and energy wrong."], "structure": {"cell": {"a": 6.07}, "sites": [["Ni", "8c", 0.25, 0.25, 0.25], ["Zr", "4a", 0, 0, 0], ["Al", "4b", 0.5, 0.5, 0.5]], "relaxed_in": "r²SCAN+D4", "starting_structure": "a calculated one from the Materials Project", "before_relaxation": {"space_group": "Fm-3m", "cell": {"a": 6.08}, "sites": [["Ni", "8c", 0.25, 0.25, 0.25], ["Zr", "4a", 0, 0, 0], ["Al", "4b", 0.5, 0.5, 0.5]]}}, "values": {"volume_Å3_per_atom": 13.98, "density_g_per_cm3": 7.0, "formation_energy_eV_per_atom": -0.602, "band_gap_eV": 0.0, "magnetic_order": "none"}, "notes_on_the_results": {"notes": ["Relaxed Ni₂ZrAl: space group Fm-3m, 4 atoms in the primitive cell, 13.98 Å³ per atom, 7.00 g/cm³", "Neighbours: Ni has 4 Zr at 2.63 Å, 4 Al at 2.63 Å and 6 Ni at 3.04 Å. Zr has 8 Ni at 2.63 Å and 6 Al at 3.04 Å. Al has 8 Ni at 2.63 Å and 6 Zr at 3.04 Å.", "Formation energy: −0.602 eV per atom, from ferromagnetic fcc Ni (space group Fm-3m), ω-Zr (space group P6/mmm; r²SCAN+D4 puts this form 13 meV per atom lower than hcp Zr) and fcc Al (space group Fm-3m).", "Magnetism: no moments. No lower state came from starting with parallel or opposed spins.", "Band gap (r²SCAN+D4): none, so it is a metal. The density of states at the Fermi level, averaged over about 0.1 eV, is 0.78 per eV per atom."]}, "run_times": {"this_calculation": ["r²SCAN+D4 single point, 15 runs: from 3 s (4 atoms, 8×8×8 k-mesh, light settings) to 11 s (8 atoms, 256 k-points, spin-polarised, light settings) on 4 vCPUs (AMD EPYC), summing to 87 s.", "r²SCAN+D4 relaxation, 2 runs (4 atoms, 4 steps): 5 s (9×9×9 k-mesh) and 8 s (16×16×16 k-mesh) on 4 vCPUs (AMD EPYC).", "r²SCAN+D4 single point with band energies (4 atoms, 9×9×9 k-mesh, bands at 132 k-points): 5 s on 4 vCPUs (AMD EPYC).", "Together these used 7.0 vCPU-minutes."]}}